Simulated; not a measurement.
{"formula": "MgZn2MnS4", "space_group": "I-42m", "property": "electronic permittivity and Born charges", "method": {"name": "HSE06 perturbation theory, with the ions held, on the structure from r²SCAN, in its magnetic order and averaged over that order's domains", "program": "dft", "known_error": "In our tests of HSE06 on 15 magnetic insulators, beside four in which it gave no value or didn't finish, the electronic permittivity was typically 6% from the measured one, and no crystal's mean error was much over 10%, except in two compounds of Eu, whose values were 20 and 51% too high."}, "notes": ["The indices and the reflectance, at normal incidence, hold well below the gap and above the vibrations, and the polarisability is by Clausius and Mossotti's relation. A single permittivity is a mean over directions, and the single index and the reflectance follow from the mean electronic permittivity. The principal indices are listed lowest first, and the birefringence is their spread.", "Tensors have x along a and y in the plane of a and b, and a Born tensor is that of the atom at its site's listed position, with a row for each direction of the field.", "The structure's stability wasn't tested in HSE06.", "The remaining notes are on the crystal's structure and ground state.", "r²SCAN can choose the wrong magnetic order, or give one to a crystal that really has none."], "caution": "Some of these results are doubtful; see the notes after them.", "structure": {"cell": {"a": 5.488, "c": 11.092}, "sites": [["Mg", "2a", 0, 0, 0], ["Zn", "4d", 0, 0.5, 0.25], ["Mn", "2b", 0, 0, 0.5], ["S", "8i", 0.2477, 0.2477, 0.3694]], "relaxed_in": "r²SCAN", "starting_structure": "a calculated one from the Alexandria database"}, "values": {"electronic_permittivity": 4.71, "refractive_index": 2.17, "principal_refractive_indices": [2.169, 2.169, 2.174], "birefringence": 0.005, "reflectance_below_the_gap": 0.136, "electronic_polarisability_Å3_per_formula_unit": 22.1, "electronic_permittivity_tensor": [[4.71, 0, 0], [0, 4.71, 0], [0, 0, 4.73]], "born_charges_e": [{"site": "Mg", "mean": 1.95, "tensor": [[1.92, 0, 0], [0, 1.92, 0], [0, 0, 2.01]]}, {"site": "Zn", "mean": 2.02, "tensor": [[2.09, 0.09, 0], [-0.09, 2.09, 0], [0, 0, 1.88]]}, {"site": "Mn", "mean": 1.85, "tensor": [[1.71, 0, 0], [0, 1.71, 0], [0, 0, 2.12]]}, {"site": "S", "mean": -1.96, "tensor": [[-1.95, 0.14, 0.07], [0.14, -1.95, 0.07], [0.07, 0.07, -1.98]]}]}, "ground_state": {"method": "r²SCAN", "program": "dft", "energy_above_hull_meV_per_atom": 30, "magnetic_order": "antiferromagnetic"}, "notes_on_the_results": {"notes": ["Those differ slightly, which adds to the error of any difference between the runs, and can by itself fail a check.", "The field's k-mesh was a little too coarse. So HSE06's response is corrected by half of the change that PBEsol+U shows from that mesh to a converged one, since HSE06's electronic permittivity changed by about that share in our tests. Uncorrected, the mean electronic permittivity is 4.67.", "The remaining notes are on the crystal's structure and ground state.", "Without a U, the gap in r²SCAN of a compound with moments on an open d shell can be several times too narrow."]}, "run_times": {"this_property": ["HSE06 single point (16 atoms, 25 k-points, spin-polarised): 18 s on 16 vCPUs (AMD EPYC).", "HSE06 DFPT permittivity and Born charges with their ground state (16 atoms, 25 k-points, spin-polarised): 21 min on 32 vCPUs (Intel Xeon).", "PBEsol+U single point (16 atoms, 30 k-points, spin-polarised): 25 s on 4 vCPUs (Intel Xeon).", "PBEsol+U single point (16 atoms, 120 k-points, spin-polarised): 21 s on 16 vCPUs (Intel Xeon).", "PBEsol+U single point with band energies, 3 runs (16 atoms, 120 k-points, spin-polarised): from 21 s (bands at 11 k-points) to 49 s (bands at 77 k-points) on 16 vCPUs (Intel Xeon), summing to 98 s.", "PBEsol+U DFPT permittivity and Born charges with their ground state (16 atoms, 25 k-points, spin-polarised): 2.9 min on 16 vCPUs (Intel Xeon).", "PBEsol+U DFPT permittivity and Born charges with their ground state (16 atoms, 64 k-points, further k-points of its own for the field's response, spin-polarised): 66 s on 16 vCPUs (AMD EPYC).", "Together these used 13 vCPU-hours."]}}